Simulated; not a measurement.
{"formula": "Cs3CoBr5", "space_group": "I4/mcm", "property": "orbital make-up of the electronic states", "method": {"name": "r²SCAN+U+rVV10 (U = 2.3 eV on Co), with Löwdin's projections of the states", "program": "our DFT code", "known_error": "In our tests on eleven compounds of Cr to Ni, VASP's U, which acts on other orbitals than our DFT code's, gave the d states 1 to 9 points more of the valence edge, in one made the lowest empty state another band's, and moved the d states' centre up by up to 0.4 eV and the anion's p down by up to 0.6 in the five where those were compared, while another choice of orbitals often changes a share by 10 to 60% of itself."}, "notes": ["Our DFT code projects the states on free atoms' orbitals, made orthogonal by Löwdin's method, and our own script averages over energy, so counts and shares are approximate.", "A shell's centre is the mean energy of the middle 80% of its filled states, over all its element's atoms, and its marks are the means around their 10% and 90% points. Its count includes its share of the bonds, so a formally empty shell has one too.", "Energies are from the valence-band top, and states are counted down to −12 eV, or −17 for Cs 5p and Br 4p. A shell may have gaps between its marks, so its centre is a mean and needn't be a level. Weight in a distant band can pull a mark far out, and the centre too.", "The U lowers the filled states of the shell that it acts on and raises the empty ones, so these figures depend on its size.", "The shares of the highest filled and the lowest empty state are means over any states that are degenerate with them. Those within 0.3 eV can differ, since a flatter band nearby can outweigh that state.", "The rest of the states lies in shells that aren't named, such as most elements' outer s, or in no orbital, as between the atoms. Most metals' empty p shells aren't projected on, so their neighbours' counts and shares take in part of that weight.", "The empty d shell of Cs isn't projected on, so the other atoms' shares take in part of that weight.", "These states are calculated without spin–orbit coupling, which would split Br 4p and Cs 5p.", "The remaining notes are on the crystal's structure and ground state.", "In our tests on five chlorides and bromides, the gap in r²SCAN with a U was up to 1.5 eV too narrow.", "r²SCAN+U+rVV10 can choose the wrong magnetic order, or give one to a crystal that really has none."], "caution": "The crystal's structure or ground state is in some doubt; see the notes after the results.", "structure": {"cell": {"a": 9.471, "c": 15.133}, "sites": [["Cs", "4a", 0, 0, 0.25], ["Cs", "8h", 0.1577, 0.6577, 0], ["Co", "4b", 0, 0.5, 0.25], ["Br", "4c", 0, 0, 0], ["Br", "16l", 0.1453, 0.6453, 0.3437]], "relaxed_in": "r²SCAN+U+rVV10 (U = 2.3 eV on Co)", "starting_structure": "a measured one from the Crystallography Open Database"}, "values": {"filled_shells": {"Cs 5p": {"electrons_per_atom": 6.0, "centre_eV": -6.69, "lower_mark_eV": -6.9, "upper_mark_eV": -6.5}, "Co 3d": {"electrons_per_atom": 7.3, "centre_eV": -3.21, "lower_mark_eV": -4.7, "upper_mark_eV": -0.6}, "Br 4p": {"electrons_per_atom": 5.7, "centre_eV": -1.2, "lower_mark_eV": -2.8, "upper_mark_eV": -0.2}}, "shares_within_0.3_eV_of_the_valence_band_top_percent": {"Br 4p": 94, "Co 3d": 3, "the rest": 3}, "shares_within_0.3_eV_of_the_conduction_band_bottom_percent": {"Co 3d": 84, "Br 4p": 11, "the rest": 6}, "shares_of_the_highest_filled_state_percent": {"Br 4p": 91, "Co 3d": 7, "the rest": 3}, "shares_of_the_lowest_empty_state_percent": {"Co 3d": 82, "Br 4p": 8, "the rest": 10}, "other_spins_edge_below_the_valence_band_top_eV": 0.01, "other_spins_edge_above_the_conduction_band_bottom_eV": 1.48, "top_and_bottom_have_opposite_spins": false}, "ground_state": {"method": "r²SCAN+U+rVV10", "program": "our DFT code", "energy_above_hull_meV_per_atom": 0, "magnetic_order": "ferromagnetic", "kind_of_order_is_decided_in_this_method": false}, "notes_on_the_results": {"notes": ["The highest energy at which Cs 5p holds most of the states is −6.48 eV, and the next band begins 1.75 eV above that.", "The remaining notes are on the crystal's structure and ground state.", "The magnetic order is undecided, since the lowest states are too close to rank with confidence.", "The gap depends on the order: in r²SCAN+U+rVV10 and on the same k-points, another state, with opposed spins and no net moment, has a gap that is 0.08 eV wider.", "The electrons with a U may settle in several states, and this is the lowest that a search found in this cell."]}, "run_times": {"this_property": ["Our DFT code, r²SCAN+U+rVV10 single point with density of states (18 atoms, 4×4×4 k-mesh, 8×8×8 k-mesh for the density of states, spin-polarised): 74 s on 16 vCPUs (AMD EPYC)."]}}